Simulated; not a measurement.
{"formula": "SrMg2As2", "space_group": "P-3m1", "property": "self-trapping of a carrier as a small polaron", "of": {"carrier": "electron"}, "method": {"name": "r²SCAN+rVV10 supercell at one k-point, searched from several distortions in PBEsol, with the carrier's self-interaction avoided by taking its energy from an orbital of the distorted, neutral cell and its forces from a run with a twentieth of it", "program": "VASP 6.6.1, with our DFT code for the permittivities", "known_error": "In 34 cases in oxides and halides, of which only three were free holes, it agreed with measurement on whether a carrier traps itself."}, "notes": ["A starting distortion around a single atom was calculated for Sr and Mg, and for no other element.", "The remaining notes are on the crystal's structure and ground state.", "The gap in r²SCAN+rVV10 is typically 20 to 30% too narrow, by our tests."], "values": {"trapping_energy_eV": 0.0}, "structure": {"cell": {"a": 4.401, "c": 7.385}, "sites": [["Sr", "1a", 0, 0, 0], ["Mg", "2d", "1/3", "2/3", 0.3715], ["As", "2d", "1/3", "2/3", 0.738]], "relaxed_in": "r²SCAN+rVV10", "starting_structure": "a calculated one from the Materials Project"}, "ground_state": {"method": "r²SCAN+rVV10", "program": "our DFT code", "energy_above_hull_meV_per_atom": 0, "magnetic_order": "none"}, "notes_on_the_results": {"notes": ["The supercell has 50 atoms, and its images lie 10.6 Å apart. In that cell, at one mean-value k-point, away from Γ, VASP relaxed two starting distortions with PBEsol, in which none bound the electron, and then the likeliest of them with r²SCAN+rVV10. In r²SCAN+rVV10, at that k-point, the undistorted cell's lowest empty orbital is 54% on Sr, 28% on As and 18% on Mg, counting only what lies within spheres about the atoms, which would miss much of it if it is s-like.", "No self-trapped electron was found. From the likeliest starting structure it spread too far to count as localised in both functionals, even when the forces that it exerts on the atoms were artificially increased. So the trapping energy is given as 0. A large polaron, wider than the cell, isn't ruled out."]}, "run_times": {"this_property": ["Our DFT code, r²SCAN single point, 2 runs (5 atoms): 6 s (75 k-points) and 7 s (375 k-points) on 4 vCPUs (AMD EPYC).", "Our DFT code, r²SCAN single point with band energies, 2 runs (5 atoms, 75 k-points): 7 s (bands at 25 k-points) and 9 s (bands at 69 k-points) on 4 vCPUs (AMD EPYC).", "Our DFT code, r²SCAN DFPT Γ-point phonons, permittivity and Born charges with their ground state (5 atoms, 144 k-points, 320-point k-mesh for the density and further k-points of its own for the field's response): 20 s on 16 vCPUs (AMD EPYC)."]}}